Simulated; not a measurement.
{"step": "Cu(acac)2* → Cu(acac)* + acac*", "covered_by": "CH3*, 10 in the cell, or 5.5 a nm²", "abbreviations": {"acac": "acetylacetonate, C5H7O2"}, "face": "θ-CuAl₂(001)", "about": "Part of a network of reactions for the thermal atomic layer deposition of CuAl2 on itself. The slab was cut from the crystal at rev-vdW-DF2's lattice (a = 6.044, c = 4.870 Å), and is 7.1 Å thick, with its lowest 55% of atoms held and Al outermost. In rev-vdW-DF2 it had the lowest surface energy of 29 endings of 9 low-index faces that aren't polar, each in its smallest cell, at chemical potentials midway between those of the film's equilibria with its two neighbouring solids. In rev-vdW-DF2's tests of this slab with Cl, CO and an adatom, a finer k-mesh than the energies' moved an energy of adsorption by up to 0.07 eV (5.8%), a wider cell (where the site was the same) by 0.02 eV (1.8%), and more held layers by 0.10 eV (8.0%), where the percentages are of those energies' mean size. The film is taken to be this form of the crystal, though it may grow in another, or be amorphous.", "method": "Plane-wave PAW DFT in our DFT code. rev-vdW-DF2 made the structures and vibrations, from starts that learned potentials proposed, and r²SCAN+rVV10, optB88-vdW and RPBE are single points on those structures. optB88-vdW is close kin to rev-vdW-DF2, so their agreement shows little. RPBE has no dispersion, so it binds large fragments too weakly, to the slab and to each other. A star marks what is adsorbed. Energies are electronic, with no zero-point energy unless they say so. PET-MAD ran with D3 dispersion. The slab is Al80Cu30, with its lowest 60 atoms held, in a cell of 1.83 nm² by 27.5 Å, with a dipole correction. Its k-mesh is 2×2 shifted for structures and 3×3 for energies, which are extrapolated from a Gaussian smearing of 0.2 eV. Each energy had a search for lower electronic states. rev-vdW-DF2's also tested for a magnet, and the other methods have spin only where it found one. In a bond or a structure the slab's atoms are marked (s) and the layer's (l), and z is from the slab's highest atom under the layer alone. Atoms count as bonded within 1.22 times the sum of their covalent radii plus 0.1 Å, and hollows of different stacking aren't told apart. Wavenumbers are with the slab held still, so by the reduced mass the stretch of a bond to one of its atoms is too low, by up to about half where that atom is much the lighter. The layer is held still too, so the stretch of a heavy atom's bond to one of its light atoms can be several times too low. The layer's copies are spectators, and whatever the equation names is added to them. Every structure has that same count, which stay whole on the slab but are arranged anew, and its energy is taken against the layer alone, as its own search arranged it, which needn't be the lowest way. What is added can squeeze the spectators into the rest of a small cell, which can cost more than on a wide face at this coverage. Only a metal atom that is added, bare or in a complex, may bond to spectators, and not if one of its ligands is their like. Any other bond to one counts as another species, and so as another step. Whether such a layer would form, or last at a process's temperature, isn't tested here. Each reactant and product is at its lowest found, in a cell of its own with the whole layer. But Cu(acac)2* was sought by landing the free molecule, so a lower form may lie behind a barrier. A path may pass through such a form, and the values still count from the given one.", "the_layer_alone_in_rev-vdW-DF2": {"copies_by_their_bonds": {"C to 1 Al": 10}, "it_rebuilds_the_face": "It moves atoms of the slab by up to about 0.9 Å."}, "search": "The learned potential PET-MAD began 32 scans, tried tops in 64 further arrangements of the spectators, and refined the lowest. DFT tried 2 of its lowest paths, and a lower one may exist. Moves between sites, of the spectators too, are taken to be faster than the step.", "known_errors": ["Against 15 barriers of small molecules on Ru, Rh, Ir and NiAl, derived from measurements (three are those of functionals that match molecular beams, one of them RPBE), the mean absolute error was 0.41 eV (46% of the mean size) in rev-vdW-DF2, 0.50 (55%) in r²SCAN+rVV10, 0.35 (39%) in optB88-vdW and 0.16 (18%) in RPBE. On average rev-vdW-DF2 put the 7 from the gas 0.56 eV (77%) too low, the 5 splittings on the surface 0.29 eV (31%) too low and the 3 recombinations 0.28 eV (22%) too high. In rev-vdW-DF2, 29 differences between them of over 0.2 eV (0.87 on average) were 58% off, and 86% had the right sign. So rev-vdW-DF2 missed our pass mark (0.2 eV and 25%, with differences under 50% off and 85% right in sign). RPBE met it. Trends between faces are barely tested. No measured case had a halogen, a precursor or a large ligand, or was on Mo or a silicide.", "In all 26 whole reactions that were checked against tabulated enthalpies (of metal halides, carbonyls and RuO₄), all four methods put the way from the gaseous precursor to the film too far uphill, by a mean 1.6 to 1.9 eV a molecule (47% to 57% of the mean size). Their spread doesn't show this error, and how it's shared among the steps is unknown.", "That check is of clean faces. Among spectators only two values were checked, water's binding among O on Ru and CO's barrier to burning among O on Rh (with 0.44 of a layer, against the measured 0.5), and the mean absolute error was 0.18 eV (20% of the mean size) in rev-vdW-DF2, 0.33 (37%) in r²SCAN+rVV10, 0.18 (21%) in optB88-vdW and 0.27 (30%) in RPBE. These are too few for a pass.", "A lower arrangement may exist. A fragment that is no step's reactant has seldom had such a start.", "Of 161 random states and tops on covered faces, a search twice as long from another seed found one lower by over 0.1 eV for 29 (18%), by 1.12 eV at most, and only a higher one for 25. It found one for 1 of the 2 that had none.", "In 14 random cases with no spin in the narrower cells, VASP's r²SCAN+rVV10 gave the saddles' heights over their two ends within 0.008 eV of this program's on average (1.0% of their mean size), and 0.04 eV at worst."], "outcome": "The top is a saddle that was converged on DFT's forces, with a negative curvature along its mode. DFT relaxations from its two sides gave the structures before and after it. Those could stop at 0.05 eV/Å, so either may be a shelf and no true minimum. The Cu–O distance is already 2.30 Å in the minimum before this saddle, as such a bond is stretched in the reactant too.", "top_above_the_reactants_eV": {"covered": {"r²SCAN+rVV10": 0.48, "optB88-vdW": 0.51, "RPBE": 0.48}, "clean": {"rev-vdW-DF2": 0.43, "r²SCAN+rVV10": 0.55, "optB88-vdW": 0.45, "RPBE": 0.27}}, "top_above_the_free_molecule_eV": {"covered": {"r²SCAN+rVV10": -3.24, "optB88-vdW": -3.2, "RPBE": 0.72, "signs": "differ, but only by RPBE's"}, "clean": {"rev-vdW-DF2": -4.19, "r²SCAN+rVV10": -4.18, "optB88-vdW": -4.51, "RPBE": -1.93}}, "rise_of_the_top_from_the_clean_face_eV": {"r²SCAN+rVV10": 0.95, "optB88-vdW": 1.31, "RPBE": 2.65, "signs": "agree"}, "rates": {"about": "By transition-state theory, at kT/h over the highest in free energy of the top and the two sides, with no tunnelling, diffusion or count of equivalent paths. Where two fragments meet, a constant is per site, and is to be multiplied by both coverages. The adsorbate's atoms vibrate harmonically on a rigid slab, with imaginary modes and those under 50 cm⁻¹ raised to that, which understates the entropy of what is loosely bound. They leave out the layer's own vibrations and the entropy of its arrangements. The products apart have no energy here, so no rise to them is counted.", "°C": [200, 300, 400], "forward": {"rev-vdW-DF2_zero_point_change_to_the_top_eV": -0.01, "rev-vdW-DF2_prefactor_over_the_top_at_300_°C_per_s": "6.6e+12", "log10_rate_constant_per_s": {"rev-vdW-DF2": [7.3, 8.3, 9.0], "r²SCAN+rVV10": [7.8, 8.7, 9.3], "optB88-vdW": [7.4, 8.4, 9.1], "RPBE": [7.8, 8.7, 9.3], "range": [0.5, 0.4, 0.3], "range_without_RPBE": [0.5, 0.4, 0.3]}}, "from_the_gas": {"about": "Of an ideal gas that is trapped at every collision, and then either leaves or takes this step, on 15 sites a nm². It assumes a free way to where the path begins, which may be a ready hole in the layer, so the real chance may be orders of magnitude lower.", "collisions_per_site_and_s_at_10_Pa": [5000.0, 4500.0, 4200.0], "log10_chance_per_collision_if_the_way_in_is_free": {"rev-vdW-DF2": [0.0, 0.0, 0.0], "r²SCAN+rVV10": [0.0, 0.0, 0.0], "optB88-vdW": [0.0, 0.0, 0.0], "RPBE": [-16.6, -15.2, -14.2], "range": [16.6, 15.2, 14.2], "range_without_RPBE": [0.0, 0.0, 0.0]}}}, "in_rev-vdW-DF2": {"apart": {"Cu(acac)2*": "Cu to 3 Al and 1 Cu; C to 2 Al; O to 2 Al; C to 1 Al; O to 1 Al (×2)"}, "along_the_path": {"before": {"eV_against_the_top_on_the_structures_mesh": -0.26, "parting_Cu1–O29_Å": 2.3, "bonded": "Cu to 3 Al and 1 Cu; C to 1 Al (×2); O to 1 Al (×3)"}, "top": {"eV_against_the_top_on_the_structures_mesh": 0.0, "parting_Cu1–O29_Å": 3.65, "bonded": "Cu to 3 Al and 1 Cu; C to 1 Al (×2); O to 1 Al (×3)"}, "after": {"eV_against_the_top_on_the_structures_mesh": -0.74, "parting_Cu1–O29_Å": 5.38, "bonded": "Cu to 6 Al and 1 Cu; C to 1 Al (×2); O to 1 Al (×4)"}}, "at_the_top": {"bonds_to_the_slab_Å": {"Cu1–Al(s)": [2.27, 2.5, 2.61], "Cu1–Cu(s)": [2.62], "C6–Al(s)": [2.11], "O7–Al(s)": [1.77], "C8–Al(s)": [2.09], "O21–Al(s)": [1.82], "O29–Al(s)": [1.81]}, "own_bonds_Å": {"C2–C6": 1.52, "Cu1–O7": 2.07, "C6–O7": 1.46, "C6–C8": 1.56, "C8–C10": 1.47, "C10–C11": 1.5, "Cu1–O15": 2.1, "C10–O15": 1.25, "C16–C20": 1.51, "C20–C22": 1.4, "C22–C24": 1.4, "C24–C25": 1.5}, "bader_charge_e": "not given, as its basins were doubtful", "work_function_eV": {"the_layer_alone": 4.52, "with_it": 3.71}, "wavenumbers_cm-1": "54 58 68 89 98 104 115 123 135 137 145 155 157 168 178 189 196 197 203 222 228 246 288 323 341 365 422 441 447 511 521 526 570 616 619 632 692 793 798 840 899 914 938 939 972 993 1002 1002 1011 1025 1036 1067 1080 1163 1207 1248 1278 1332 1340 1342 1344 1389 1404 1409 1417 1419 1420 1423 1440 1446 1521 1525 1545 2906 2938 2942 2949 2981 2987 2996 3002 3003 3046 3049 3051 3070 3091", "to_the_nearest_spectators_Å": ["H4–H(l) 2.12", "H3–H(l) 2.22", "H9–H(l) 2.22"]}}, "notes": ["On the clean face, the Cu–O distance is already 2.24 Å in the minimum before the saddle, which is past what counts as a bond. ", "The two faces' tops are bound in unlike ways, so their difference includes a change of path.", "In RPBE the reactant lies above the free molecule at this structure, so barriers and rates from that state mean little there."], "doubts": ["The barrier to getting through the layer from the gas has no estimate here, and may be what limits this step.", "Some of these results are doubtful; see the notes after them."], "notes_on_the_results": {"doubts": ["Cu(acac)2* is 0.10 eV higher in rev-vdW-DF2 in the lowest pose found with no bond past the usual limit.", "In rev-vdW-DF2 1 of 6 starts of Cu(acac)2* didn't stay as they were. The lowest of those became Cu(acac)* + acac*, 0.20 eV below the given state, which may be short-lived.", "Cu(acac)2* on the clean face moves an atom of the slab by 0.89 Å, so it doesn't simply lie on the face as that was cut.", "On PET-MAD 29 of 64 starts of Cu(acac)2* on the clean face broke up, so it may split as it lands. Its state is only the lowest that stayed whole.", "On a rigid slab the saddle has no imaginary mode, so its lowest one is left out of the rates.", "The top, with the layer, moves an atom of the slab by about 0.96 Å, so it doesn't simply lie on the face as that was cut.", "The clean face's top moves an atom of the slab by 0.88 Å, so it doesn't simply lie on the face as that was cut."]}, "run_times": ["a search for a fragment's layers with the learned potential PET-MAD (210 atoms): 7,570 s on 16 vCPUs (AMD EPYC).", "anneals by molecular dynamics, and relaxations with a learned potential, and not DFT (150 atoms): 163 s on one shared H100.", "relaxations with a learned potential, and not DFT (150 atoms): 1 s on one shared H100.", "rev-vdW-DF2 relaxation of a slab in our DFT code, 5 runs (150 atoms): 147 to 791 s each on 16 vCPUs (AMD EPYC, Intel Xeon).", "rev-vdW-DF2 single point on a slab in our DFT code, with a search for lower electronic states, 4 runs (150 to 179 atoms): 48 to 566 s each on 16 vCPUs (AMD EPYC, Intel Xeon).", "a search for a fragment's poses with the learned potential PET-MAD (139 atoms): 1,261 s on 16 vCPUs (AMD EPYC).", "a search for a step's saddles with the learned potential PET-MAD, 2 runs (139 to 179 atoms): 2,091 to 3,536 s each on 16 vCPUs (AMD EPYC, Intel Xeon).", "a search for a fragment's poses among spectators with the learned potential PET-MAD (179 atoms): 2,912 s on 16 vCPUs (Intel Xeon).", "rev-vdW-DF2 search for a saddle and its ends in our DFT code, with the learned potential PET-MAD choosing the steps, 3 runs (179 atoms): 288 to 2,902 s each on 16 vCPUs (AMD EPYC).", "r²SCAN+rVV10 single point on a slab in our DFT code, with a search for lower electronic states, 2 runs (150 to 179 atoms): 228 to 453 s each on 16 vCPUs (AMD EPYC, Intel Xeon).", "optB88-vdW single point on a slab in our DFT code, with a search for lower electronic states, 2 runs (150 to 179 atoms): 81 to 112 s each on 16 vCPUs (AMD EPYC).", "RPBE single point on a slab in our DFT code, with a search for lower electronic states, 2 runs (150 to 179 atoms): 63 to 219 s each on 16 vCPUs (AMD EPYC, Intel Xeon).", "rev-vdW-DF2 force constants of an adsorbate by finite differences in our DFT code, 5 runs (179 atoms): 880 to 3,459 s each on 16 vCPUs (AMD EPYC, Intel Xeon)."]}